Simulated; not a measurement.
{"formula": "OsSi", "space_group": "P2_13", "property": "Seebeck coefficient against doping and temperature", "of": {"carriers": "electrons"}, "method": {"name": "Boltzmann equation at a constant relaxation time, on HSE06's bands with spin–orbit coupling, as our own script fitted them to its levels and r²SCAN's", "program": "The DFT code and BoltzTraP2 26.3.1", "known_error": "In our tests on 16 doped crystals with gaps under 1 eV in r²SCAN, it missed 66 measured coefficients by 20 μV/K in the median, and nine in ten by under 70."}, "notes": ["BoltzTraP2 interpolated the bands from 148 k-points that symmetry leaves distinct, and misses further points near the edges by about 3 meV.", "In an intermetallic compound of a transition metal, HSE06 can make the gap far too wide.", "Each mass is that of one parabolic band with as many electrons and the same conductivity or Seebeck coefficient. Those are of the electrons alone, and count the undoped crystal's own among them.", "While one sign of carrier conducts, the coefficient depends on how the relaxation time changes with energy, and not on its length. The second set of values has scattering in proportion to the density of states, which in doped crystals missed measurements by more, nearly always falling short, and sometimes had the wrong sign.", "Doping only moves the Fermi level in the static crystal's bands, which is crude at 10²¹ per cm³. Phonon drag and polarons are left out, and whether the crystal can be so doped or so heated isn't calculated.", "The remaining notes are on the crystal's structure and ground state.", "In an intermetallic compound, boride, carbide or silicide of a transition metal, the gap in r²SCAN can be too wide as well as too narrow.", "With spin–orbit coupling a gap in r²SCAN is usually too narrow, so it needn't be nearer the real one than the gap without."], "caution": "Some of these results are doubtful; see the notes after them.", "structure": {"cell": {"a": 4.758}, "sites": [["Os", "4a", 0.1264, 0.1264, 0.1264], ["Si", "4a", 0.4145, 0.4145, 0.4145]], "relaxed_in": "r²SCAN", "starting_structure": "a measured one from the Crystallography Open Database"}, "values": {"net_doping_per_cm3": [1e+18, 1e+19, 1e+20, 1e+21], "seebeck_coefficient_microvolt_per_K": {"300 K": [-679, -481, -289, -122], "600 K": [-649, -570, -374, -184], "900 K": [59, -317, -412, -223]}, "seebeck_coefficient_with_scattering_by_density_of_states_microvolt_per_K": {"300 K": [-596, -398, -211, -94], "600 K": [-382, -514, -323, -149], "900 K": [327, 20, -360, -187]}, "conductivity_over_relaxation_time_1e18_per_ohm_m_s": {"300 K": [0.019, 0.19, 1.9, 16], "600 K": [0.018, 0.16, 1.6, 15], "900 K": [0.19, 0.22, 1.4, 13]}, "undoped_seebeck_coefficient_microvolt_per_K": {"600 K": 169, "900 K": 110}, "undoped_seebeck_coefficient_with_scattering_by_density_of_states_microvolt_per_K": {"600 K": 511, "900 K": 349}, "undoped_conductivity_over_relaxation_time_1e18_per_ohm_m_s": {"600 K": 0.0093, "900 K": 0.19}, "undoped_carriers_of_each_sign_per_cm3": {"600 K": 2.2e+17, "900 K": 5e+18}, "fermi_level_above_the_conduction_band_bottom_eV": {"300 K": [-0.14, -0.08, -0.01, 0.07], "600 K": [-0.33, -0.22, -0.1, 0.04], "900 K": [-0.42, -0.36, -0.2, 0.0]}, "conductivity_mass_in_electron_masses": {"300 K": [1.5, 1.5, 1.5, 1.7], "600 K": [1.8, 1.8, 1.8, 1.9], "900 K": [2.0, 2.0, 2.0, 2.1]}, "seebeck_mass_in_electron_masses": {"300 K": [4.2, 4.2, 4.3, 4.6], "600 K": [4.2, 4.2, 4.2, 4.2], "900 K": [4.0, 4.0, 4.0, 3.9]}, "highest_power_factor_over_relaxation_time_1e10_W_per_m_K2_s": {"300 K": 25, "600 K": 50, "900 K": 66}, "doping_at_that_power_factor_per_cm3": {"300 K": 7e+20, "600 K": 1e+21, "900 K": 1e+21}, "seebeck_coefficient_at_that_power_factor_microvolt_per_K": {"300 K": -148, "600 K": -184, "900 K": -223}, "gap_of_these_bands_eV": 0.77}, "ground_state": {"method": "r²SCAN", "program": "dft", "energy_above_hull_meV_per_atom": 0, "magnetic_order": "none"}, "notes_on_the_results": {"notes": ["The bands are r²SCAN's, corrected by a fit to HSE06's own levels at 42 k-points. Near the edges the fit misses a point that is left out of it by about 5 meV, on average.", "The bands have a gap of 0.77 eV, against a gap of 0.29 eV in r²SCAN with spin–orbit coupling.", "Within 0.3 eV of their bottom, the conduction bands have minima at a point near k = (0.4, 0, 0) (6 valleys, in one spin–orbit branch) and at a point near k = (0.43, 0, 0) (6 valleys, in one spin–orbit branch, 0.24 eV higher). Here k is in the reciprocal axes of the conventional cell. Valleys with a barrier of under 15 meV between them count as one. Where the coupling parts the spins, a valley that is named for a point may lie beside it.", "The undoped crystal's own electrons and holes change the coefficient by 10 μV/K or more up to 10¹⁸ per cm³ at 600 K and up to 10¹⁹ at 900 K, and the second set's often at heavier doping and lower temperature too. Those values, of which some even have their sign reversed, hang on the gap, and on giving electrons and holes the same relaxation time.", "The undoped values hang on the gap, and the coefficient above all on the assumption that electrons and holes have the same relaxation time. At 300 K the gap is too wide for the sums to give them.", "The highest power factor is sought among the dopings of 10¹⁷ to 10²¹ per cm³ that give the coefficient the carriers' own sign, and leave the Fermi level within 0.5 eV of the gap. At 600 and 900 K it is still rising at one of those limits."]}, "run_times": {"this_property": ["r²SCAN+SOC single point with band energies, 2 runs (8 atoms, 250 k-points): 6 s (bands at 35 k-points) and 20 s (bands at 114 k-points) on 16 vCPUs (Intel Xeon).", "r²SCAN+SOC single point with band energies, 4 runs (8 atoms, 250 k-points): from 18 s (bands at 3 k-points) to 26 s (bands at 15 k-points) on 4 vCPUs (Intel Xeon), summing to 91 s.", "Gaussian-process model of a hybrid's correction to the bands, 3 runs: 1 s each on 4 vCPUs (AMD EPYC), summing to 3 s.", "HSE06+SOC single point with band energies, 2 runs (8 atoms, 54 k-points, light settings): 80 s (bands at 19 k-points) and 1.8 min (bands at 15 k-points) on 16 vCPUs (Intel Xeon).", "BoltzTraP2, band interpolation and Boltzmann transport (8 atoms, 16 bands, 148 irreducible k-points): 7 s on 4 vCPUs (AMD EPYC).", "BoltzTraP2, band interpolation and search for valleys (8 atoms, 16 bands, 148 irreducible k-points): 3 s on 4 vCPUs (AMD EPYC).", "Together these used 64 vCPU-minutes."]}}